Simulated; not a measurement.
{"formula": "Li2SrI4", "space_group": "C2/m", "property": "orbital make-up of the electronic states", "method": {"name": "r²SCAN+rVV10, with Löwdin's projections of the states", "program": "our DFT code", "known_error": "In our tests on 61 crystals, our DFT code and VASP agreed within 0.05 eV on a centre and 1 point on a share nine times in ten, but another choice of orbitals often changes a share by 10 to 60% of itself, and typically moves a centre by 0.1 eV, or by 0.3 for an early metal's d and 0.7 for a metal's p."}, "notes": ["Our DFT code projects the states on free atoms' orbitals, made orthogonal by Löwdin's method, and our own script averages over energy, so counts and shares are approximate.", "A shell's centre is the mean energy of the middle 80% of its filled states, over all its element's atoms, and its marks are the means around their 10% and 90% points. Its count includes its share of the bonds, so a formally empty shell has one too.", "Energies are from the valence-band top, and states are counted down to −17 eV. A shell may have gaps between its marks, so its centre is a mean and needn't be a level. Weight in a distant band can pull a mark far out, and the centre too.", "The shares of the highest filled and the lowest empty state are means over any states that are degenerate with them. Those within 0.3 eV can differ, since a flatter band nearby can outweigh that state.", "The rest of the states lies in shells that aren't named, such as most elements' outer s, or in no orbital, as between the atoms. Most metals' empty p shells aren't projected on, so their neighbours' counts and shares take in part of that weight.", "The empty d shell of Sr is projected on for the shares, and not for the counts.", "The d shell of Sr is wide enough to take in part of the neighbours' states, so its weight in the filled states can be too high.", "These states are calculated without spin–orbit coupling, which would split I 5p.", "The remaining notes are on the crystal's structure and ground state.", "The gap of a halide in r²SCAN+rVV10 is typically 25 to 35% too narrow, by our tests.", "With spin–orbit coupling a gap in r²SCAN+rVV10 is usually too narrow, so it needn't be nearer the real one than the gap without."], "values": {"filled_shells": {"I 5p": {"electrons_per_atom": 5.7, "centre_eV": -1.19, "lower_mark_eV": -2.1, "upper_mark_eV": -0.4}}, "shares_within_0.3_eV_of_the_valence_band_top_percent": {"I 5p": 96, "Sr 4d": 3, "the rest": 1}, "shares_within_0.3_eV_of_the_conduction_band_bottom_percent": {"Sr 4d": 76, "I 5p": 4, "the rest": 20}, "shares_of_the_highest_filled_state_percent": {"I 5p": 99, "the rest": 1}, "shares_of_the_lowest_empty_state_percent": {"Sr 4d": 75, "I 5p": 2, "the rest": 22}}, "structure": {"cell": {"a": 14.911, "b": 4.768, "c": 7.691, "beta": 103.32}, "sites": [["Li", "4i", 0.3173, 0, 0.4064], ["Sr", "2a", 0, 0, 0], ["I", "4i", 0.1292, 0, 0.411], ["I", "4i", 0.3696, 0, 0.0907]], "relaxed_in": "r²SCAN+rVV10", "starting_structure": "a calculated one from the Alexandria database"}, "ground_state": {"method": "r²SCAN+rVV10", "program": "our DFT code", "energy_above_hull_meV_per_atom": 26, "magnetic_order": "none"}, "run_times": {"this_property": ["Our DFT code, r²SCAN+rVV10 single point with density of states, 2 runs (7 atoms, 144 k-points, 1,152-point k-mesh for the density of states): 39 to 57 s each on 16 vCPUs (Intel Xeon).", "Of these, the runs added for the analysis of the shells (methods run: r²SCAN+rVV10) used 10 vCPU-minutes.", "Of these, the runs added for the analysis of the band edges (methods run: r²SCAN+rVV10) used 15 vCPU-minutes.", "A calculation may also rest on runs that weren't added for it."]}}